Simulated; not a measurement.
{"formula": "BaCaRh4", "space_group": "F-43m", "property": "plasma frequency and Fermi velocity", "method": {"name": "r²SCAN", "program": "The DFT code and BoltzTraP2 26.3.1", "known_error": "In our tests on 28 metals, its plasma frequencies missed the measured ones by 13% in the median and were mostly too high, most of all in the magnets Fe and FeSn, at 1.7 and 2.6 times the measured."}, "notes": ["BoltzTraP2 interpolated the bands from 72 irreducible k-points. The sums over the Fermi surface are at 300 K, without spin–orbit coupling. The plasma frequency is Drude's, unscreened. All electrons are taken to have one mean free path λ, which isn't calculated. Correlations that make electrons heavier are left out.", "These are the figures of the magnetic order that is given, and can change much with that order."], "caution": "The crystal's structure or ground state is in some doubt; see the notes after the results.", "structure": {"cell": {"a": 7.692}, "sites": [["Ba", "4a", 0, 0, 0], ["Ca", "4c", 0.25, 0.25, 0.25], ["Rh", "16e", 0.6245, 0.6245, 0.6245]], "relaxed_in": "r²SCAN", "starting_structure": "a calculated one from the Alexandria database"}, "values": {"plasma_frequency_eV": 4.32, "rms_fermi_velocity_1e5_m_per_s": 4.05, "resistivity_times_mean_free_path_1e-16_ohm_m2": 13.2, "spin_polarisation_of_current_percent": 33}, "ground_state": {"method": "r²SCAN", "program": "dft", "energy_above_hull_meV_per_atom": 78, "magnetic_order": "ferromagnetic"}, "notes_on_the_results": {"notes": ["The mean plasma frequency is 3.52 eV for the majority spin and 2.50 eV for the minority spin, which add in squares. In these sums the two spins have 0.25 and 0.57 states per eV and atom, with root-mean-square velocities of 5.96 and 2.81 × 10⁵ m/s. With one relaxation time, the current's spin polarisation is 33%, in favour of the majority spin.", "The remaining notes are on the crystal's structure and ground state.", "DFT often gives a metal weak moments that the real one lacks, so this one's may not be real."]}, "run_times": {"this_property": ["r²SCAN single point with band energies, 2 runs (6 atoms, 9×9×9 k-mesh, spin-polarised): 18 s (bands at 35 k-points) and 36 s (bands at 72 k-points) on 4 vCPUs (AMD EPYC).", "r²SCAN single point with band energies (6 atoms, 9×9×9 k-mesh, bands at 320 k-points, spin-polarised): 30 s on 16 vCPUs (AMD EPYC).", "BoltzTraP2, band interpolation and Boltzmann transport, 2 runs (6 atoms, 16 bands): 11 s (35 irreducible k-points) and 11 s (72 irreducible k-points) on 4 vCPUs (AMD EPYC).", "Together these used 13 vCPU-minutes."]}}